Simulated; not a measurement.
{"formula": "AgMnTeO6", "space_group": "P-31c", "property": "magnetic moments under pressure", "method": {"name": "r²SCAN, from cells of slightly less and more volume with the shape and atoms relaxed, at 0 K", "program": "dft", "known_error": "In our tests of r²SCAN on three strongly magnetic metals, the net moment's fall with pressure was within 12% of the measured one in two of them, but three times too small in YFe₂, and in 29 crystals whose d ln m/d ln V was 1 or more, another meta-GGA found no magnetic order in half, and typically differed by a factor of two in the rest."}, "notes": ["The values leave out spin–orbit coupling.", "The remaining notes are on the crystal's structure and ground state.", "Without a U, r²SCAN can turn an insulating oxide or halide with moments into a metal.", "r²SCAN can give a metal moments that are too large, or that the real one lacks, and can choose the wrong order."], "caution": "Some of these results are doubtful; see the notes after them.", "values": {"log_moment_slope_with_log_volume": 0.11, "hydrostatic_bulk_modulus_GPa": 111}, "structure": {"cell": {"a": 5.056, "c": 9.537}, "sites": [["Ag", "2b", 0, 0, 0], ["Mn", "2c", "1/3", "2/3", 0.25], ["Te", "2d", "2/3", "1/3", 0.25], ["O", "12i", 0.0061, 0.3739, 0.14]], "relaxed_in": "r²SCAN", "starting_structure": "a calculated one from the Alexandria database"}, "ground_state": {"method": "r²SCAN", "program": "dft", "energy_above_hull_meV_per_atom": 6, "magnetic_order": "ferrimagnetic"}, "notes_on_the_results": {"notes": ["With 2% less and more volume (steps of 0.02 in ln V), and the shape and atoms relaxed, in the same magnetic order, the pressure changes by +2.35 and −2.09 GPa, which is a bulk modulus of 111 GPa. Each 1% of volume changes a by 0.16% and c by 0.68%.", "The integral of the spin density's size, which is 0.44 μB per atom, changes by −0.28% when squeezed and by +0.17% when stretched, so d ln m/d ln V is 0.11. The net moment doesn't change.", "Its elastic constants didn't settle whether the structure is mechanically stable, and these results are for it with its symmetry kept."]}, "run_times": {"this_property": ["r²SCAN relaxation in a fixed cell, 5 runs (18 atoms, 600 k-points, spin-polarised): from 22 s (1 step) to 54 s (3 steps) on 16 vCPUs (AMD EPYC), summing to 3.0 min."]}}